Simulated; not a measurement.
{"formula": "C2H6MnO6S", "space_group": "Fddd", "property": "refractive index and optical absorption", "method": {"name": "r²SCAN+U+rVV10 by independent particles, moved to HSE06's gap, without excitons, local fields, phonons or spin–orbit coupling", "program": "dft", "known_error": "We have no test on magnets, and in our tests on 54 other crystals with direct gaps over 1.2 eV, it missed the refractive index measured below the gap by 3% on average."}, "notes": ["In a magnet one shift for all transitions is crude, and those within an ion's own shell, which colour many such crystals, are missing.", "The onsets share the error of HSE06's gap. We have no test on such salts of divalent manganese, and in our tests on ten ionic halides without moments, to which it gave 4 to 6 eV, HSE06 was 1.1 to 2.6 eV narrower than the measured band gap.", "Coordinates of k are in the reciprocal axes of the conventional cell.", "The remaining notes are on the crystal's structure and ground state.", "In our tests on oxides of divalent Mn or Ni, the gap in r²SCAN with a U was mostly too narrow, by up to 1.8 eV.", "r²SCAN+U+rVV10 can choose the wrong magnetic order, or give one to a crystal that really has none."], "structure": {"origin_choice": 2, "cell": {"a": 12.4, "b": 13.264, "c": 13.998}, "sites": [["Mn", "16g", 0.125, 0.125, 0.3071], ["H", "32h", 0.0182, 0.3615, 0.7748], ["H", "32h", 0.0554, 0.0233, 0.5945], ["H", "32h", 0.0784, 0.2769, 0.4367], ["C", "32h", 0.0107, 0.282, 0.7939], ["O", "32h", 0.0468, 0.35, 0.1766], ["O", "32h", 0.0663, 0.0279, 0.1947], ["O", "32h", 0.106, 0.0011, 0.4084], ["S", "16f", 0.125, 0.2862, 0.125]], "relaxed_in": "r²SCAN+U+rVV10 (U = 1.7 eV on Mn)", "starting_structure": "a measured one from the Crystallography Open Database"}, "values": {"refractive_index_at_long_wavelengths": 1.61, "electronic_permittivity": 2.59, "refractive_index_at_589_nm": 1.62, "refractive_index_at_589_nm_by_polarisation": {"along a": 1.65, "along b": 1.6, "along c": 1.61}, "birefringence_at_long_wavelengths": 0.054, "birefringence_at_589_nm": 0.056, "abbe_number": 74, "onset_of_direct_absorption_at_1_per_μm_eV": 6.62, "onset_above_band_gap_eV": 0.19, "onset_of_direct_absorption_at_10_per_μm_eV": 7.74, "direct_absorption_at_589_nm_per_μm": 0, "efficiency_of_an_ideal_solar_cell_0.5_μm_thick_by_direct_absorption_percent": 0.0}, "ground_state": {"method": "r²SCAN+U+rVV10", "program": "dft", "energy_above_hull_meV_per_atom": 138, "magnetic_order": "antiferromagnetic"}, "notes_on_the_results": {"notes": ["Every transition is moved up by 1.23 eV, which makes the least direct gap 6.48 eV, as in HSE06. The band gap in HSE06 is 6.42 eV, and without phonons nothing is absorbed between the two.", "The transition across r²SCAN+U+rVV10's least direct gap, at a point near k = (0, 0, 0.27), is forbidden or nearly so: its Kane energy 2|p|²/m is under 0.01 eV. The first transition at that point whose mean Kane energy is 1 eV or more lies 2.62 eV higher.", "Some polarisation reaches 1 per μm at 6.60 eV, and at 6.78 eV all of them do, a spread of 0.18 eV. By axis, it is first reached at 6.60 eV along a, 6.62 eV along b and 6.78 eV along c.", "Up to 13 eV, the mean ε₂, smoothed by 0.1 eV, has a peak of 3.2 at 11.5 eV."]}, "run_times": {"this_property": ["HSE06 single point with band energies (64 atoms, 2×2×2 k-mesh, bands at 2 k-points, spin-polarised): 60 s on 16 vCPUs (AMD EPYC).", "r²SCAN+U+rVV10 single point with independent-particle optics (64 atoms, 4×4×4 k-mesh, 308 bands, k·p interpolation between the k-points, spin-polarised): 3.1 min on 16 vCPUs (AMD EPYC).", "r²SCAN+U+rVV10 single point with independent-particle optics (64 atoms, 4×4×4 k-mesh, 1 k-point for the optics, 120 empty bands, spin-polarised): 3.0 min on 16 vCPUs (AMD EPYC).", "Together these used 1.9 vCPU-hours."]}}